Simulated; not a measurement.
{"formula": "TlPO2F2", "space_group": "Cmcm", "property": "orbital make-up of the electronic states", "method": {"name": "r²SCAN+rVV10, with Löwdin's projections of the states", "program": "our DFT code", "known_error": "In our tests on 61 crystals, our DFT code and VASP agreed within 0.05 eV on a centre and 1 point on a share nine times in ten, but another choice of orbitals often changes a share by 10 to 60% of itself, and typically moves a centre by 0.1 eV, or by 0.3 for an early metal's d and 0.7 for a metal's p."}, "notes": ["Our DFT code projects the states on free atoms' orbitals, made orthogonal by Löwdin's method, and our own script averages over energy, so counts and shares are approximate.", "A shell's centre is the mean energy of the middle 80% of its filled states, over all its element's atoms, and its marks are the means around their 10% and 90% points. Its count includes its share of the bonds, so a formally empty shell has one too.", "What a shell has below the lowest energy that is counted, as in the 2s bands of N, O and F, is left out, so its count can be short.", "Energies are from the valence-band top, and states are counted down to −12 eV, or −17 for Tl 6s. A shell may have gaps between its marks, so its centre is a mean and needn't be a level. Weight in a distant band can pull a mark far out, and the centre too.", "The shares of the highest filled and the lowest empty state are means over any states that are degenerate with them. Those within 0.3 eV can differ, since a flatter band nearby can outweigh that state.", "The rest of the states lies in shells that aren't named, such as most elements' outer s, or in no orbital, as between the atoms.", "These states are calculated without spin–orbit coupling, which would split Tl 6p.", "The remaining notes are on the crystal's structure and ground state.", "The gap in r²SCAN+rVV10 is typically 20 to 30% too narrow, by our tests.", "With spin–orbit coupling a gap in r²SCAN+rVV10 is usually too narrow, so it needn't be nearer the real one than the gap without."], "caution": "The crystal's structure or ground state is in some doubt; see the notes after the results.", "values": {"filled_shells": {"Tl 6s": {"electrons_per_atom": 1.9, "centre_eV": -2.04, "lower_mark_eV": -4.6, "upper_mark_eV": -0.2}, "Tl 6p": {"electrons_per_atom": 0.4, "centre_eV": -3.55, "lower_mark_eV": -7.3, "upper_mark_eV": -1.1}, "P 3p": {"electrons_per_atom": 1.1, "centre_eV": -5.22, "lower_mark_eV": -8.3, "upper_mark_eV": -1.8}, "O 2p": {"electrons_per_atom": 4.9, "centre_eV": -2.27, "lower_mark_eV": -5.2, "upper_mark_eV": -0.5}, "F 2p": {"electrons_per_atom": 5.5, "centre_eV": -5.59, "lower_mark_eV": -8.6, "upper_mark_eV": -3.2}}, "shares_within_0.3_eV_of_the_valence_band_top_percent": {"O 2p": 64, "Tl 6s": 31, "F 2p": 2, "Tl 6p": 1, "the rest": 2}, "shares_within_0.3_eV_of_the_conduction_band_bottom_percent": {"Tl 6p": 85, "O 2p": 3, "F 2p": 1, "P 3p": 1, "Tl 6s": 1, "the rest": 10}, "shares_of_the_highest_filled_state_percent": {"O 2p": 57, "Tl 6s": 38, "F 2p": 2, "the rest": 2}, "shares_of_the_lowest_empty_state_percent": {"Tl 6p": 86, "P 3p": 2, "F 2p": 1, "the rest": 11}}, "structure": {"cell": {"a": 6.282, "b": 7.471, "c": 8.267}, "sites": [["Tl", "4a", 0, 0, 0], ["P", "4c", 0, 0.5077, 0.25], ["O", "8g", 0.2067, 0.6028, 0.25], ["F", "8f", 0, 0.3687, 0.1072]], "relaxed_in": "r²SCAN+rVV10", "starting_structure": "a calculated one, made by putting other elements into a structure from the Materials Project or the Crystallography Open Database and relaxing it with the learned potential PET-OMat"}, "ground_state": {"method": "r²SCAN+rVV10", "program": "our DFT code", "energy_above_hull_meV_per_atom": 38, "magnetic_order": "none"}, "notes_on_the_results": {"notes": ["The remaining notes are on the crystal's structure and ground state.", "The crystal's relaxation moved far from the starting structure.", "Another structure of this formula, one from our own calculations in space group C2/c, lies 29 meV per atom below the crystal."]}, "run_times": {"this_property": ["Our DFT code, r²SCAN+rVV10 single point with density of states (12 atoms, 75 k-points, 1,008-point k-mesh for the density of states): 22 s on 16 vCPUs (Intel Xeon)."]}}